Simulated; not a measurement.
{"formula": "Al2BiSb", "space_group": "I-42d", "property": "doping limits", "method": {"name": "r²SCAN+rVV10 supercells of the charged native defects, at one k-point, corrected for their size, and set against HSE06's band edges", "program": "VASP 6.6.1, with our DFT code for the band edges and the permittivity, and pydefect 0.10.1 for the correction", "known_error": "Where two crystals' limits differed by 0.75 eV or more, the one with the lower value had reached the higher measured carrier density in 26 of 26 p-type pairs, mostly against three oxides, and 36 of 47 n-type ones, and in wide gaps the limits can be too hopeful by 0.7 eV or more."}, "notes": ["The limits are from vacancies of Al, Bi and Sb; interstitial Al, Bi and Sb; the antisites Sb on Al, Bi on Al, Al on Sb and Al on Bi. Net charges are in brackets, with any spin. With its electrons paired, each is taken at its usual charges, or, if it has none, at growing charges of both signs, up to one that is too great for it, and beyond 4 only as far as its ions' full charges lead. Unpaired electrons are tried where one of those states has a level for them. A listed state needn't be the defect's stable one anywhere in the gap, and at a high charge may include carriers that the host traps beside it. The supercell has 48 atoms, and its images lie 11.7 Å apart. There, at one mean-value k-point, away from Γ, VASP relaxed 83 defect structures with PBEsol, and then, with r²SCAN+rVV10, each defect's best at each charge that it held. A relaxation stops, often at its first step in the second functional, once it is predicted to gain under 4 meV more in the first or 8 meV in the second, and that gain is counted. One that runs out of steps may have up to 50 meV left. The size correction (after Kumagai and Oba) uses a static permittivity of 13.4.", "A limit is the Fermi level at which the first of these native defects costs nothing, and says nothing of whether a dopant dissolves or is shallow.", "The remaining notes are on the crystal's structure and ground state.", "The ground state's two gaps alone don't show whether spin–orbit coupling has inverted the bands.", "Without spin–orbit coupling, the gap in r²SCAN+rVV10 of a compound of Pb, Bi or Po can be far wider than the real one, as it is in PbTe and Bi₂Te₃.", "With spin–orbit coupling a gap in r²SCAN+rVV10 is usually too narrow, unless the bands are inverted, so it needn't be nearer the real one than the gap without."], "caution": "Some of these results are doubtful; see the notes after them.", "values": {"host_band_gap_eV": 1.26, "p_type_limit_above_valence_band_eV": -0.43, "n_type_limit_below_conduction_band_eV": -0.06, "growth_for_these_limits": "the only one that competing phases leave"}, "structure": {"cell": {"a": 6.247, "c": 12.489}, "sites": [["Al", "8d", 0.2591, 0.25, 0.125], ["Bi", "4a", 0, 0, 0], ["Sb", "4b", 0, 0, 0.5]], "relaxed_in": "r²SCAN+rVV10", "starting_structure": "a calculated one from the Alexandria database"}, "ground_state": {"method": "r²SCAN+rVV10", "program": "our DFT code", "energy_above_hull_meV_per_atom": 14, "magnetic_order": "none"}, "notes_on_the_results": {"notes": ["Aligned by the mean electrostatic potential, HSE06's valence-band top lies 0.19 eV below r²SCAN+rVV10's, and its conduction-band bottom 0.01 eV below r²SCAN+rVV10's, whose gap is 1.08 eV with the supercell's settings. These values leave out spin–orbit coupling, which narrows the ground state's gap by 0.39 eV. The chemical potentials are bounded by the crystal's competing phases, calculated in our DFT code with r²SCAN+rVV10 at 0 K. Any lower form of its own formula is ignored. These energies put the crystal 14 meV per atom above its competing phases of other formulas, which is within the functional's error, so it is taken as level with them, which narrows the chemical potentials' range or fixes them.", "p-type limit: −0.43 eV, counted from the valence-band top into the gap, and so inside the band. Only with the Fermi level there would Bi on Al (2+) cost nothing. This is with chemical potentials, counted from the elements at 0 K, of 0.00 eV for Al, 0.00 eV for Bi and −0.48 eV for Sb, in equilibrium with elemental Al, elemental Bi and solid AlSb from the Materials Project.", "In that growth, with the Fermi level at the valence-band top, the formation energies, in the order in which the donors would pin it, are 0.85 eV for Bi on Al (2+), 1.00 eV for Sb on Al (2+), 2.14 eV for interstitial Al (3+), 2.28 eV for interstitial Bi (3+), 2.62 eV for interstitial Sb (3+), 1.83 eV for interstitial Al (2+, spin 1/2), 0.96 eV for Bi on Al (+, spin 1/2), 3.11 eV for the Bi vacancy (3+), 3.21 eV for the Sb vacancy (3+), 2.50 eV for interstitial Bi (2+, spin 1/2), 1.27 eV for interstitial Al (+), 2.68 eV for interstitial Sb (2+, spin 1/2), 1.37 eV for Sb on Al (+, spin 1/2), 3.02 eV for the Bi vacancy (2+, spin 1/2), 3.10 eV for the Sb vacancy (2+, spin 1/2), 2.74 eV for interstitial Bi (+), 2.79 eV for the Sb vacancy (+), 2.83 eV for the Bi vacancy (+) and 2.99 eV for interstitial Sb (+). Where a defect costs more at a greater charge, by these energies it never takes that charge with the Fermi level in the gap. Bi on Al (2+) has 2 Sb at 2.92 Å and 2 Bi at 3.00 Å, where Al had 2 Sb at 2.67 Å and 2 Bi at 2.74 Å.", "n-type limit: −0.06 eV, counted from the conduction-band bottom into the gap, and so inside the band. Only with the Fermi level there would the Al vacancy (3−) cost nothing. By HSE06's edges that is too near the edge to tell whether n-type doping is hindered. This is in the same growth.", "In that growth, with the Fermi level at the conduction-band bottom, the formation energies, in the order in which the acceptors would pin it, are 0.19 eV for the Al vacancy (3−), 0.67 eV for Al on Bi (2−), 1.34 eV for the Bi vacancy (3−), 0.89 eV for Al on Sb (2−), 2.17 eV for the Bi vacancy (4−, spin 1/2), 2.23 eV for the Sb vacancy (4−, spin 1/2), 1.91 eV for the Sb vacancy (3−), 1.97 eV for the Bi vacancy (2−, spin 1/2), 2.02 eV for the Sb vacancy (2−, spin 1/2), 3.96 eV for interstitial Sb (3−), 1.34 eV for Al on Sb (−, spin 1/2), 1.41 eV for Al on Bi (−, spin 1/2), 4.27 eV for interstitial Bi (3−), 3.27 eV for interstitial Bi (2−, spin 1/2), 3.82 eV for interstitial Sb (2−, spin 1/2), 2.20 eV for the Sb vacancy (−), 2.39 eV for the Bi vacancy (−), 2.69 eV for interstitial Sb (−) and 2.71 eV for interstitial Bi (−). Where a defect costs more at a greater charge, by these energies it never takes that charge with the Fermi level in the gap. For interstitial Sb (4−) and interstitial Bi (4−) there is only a rough estimate from PBEsol, by which each would pin the Fermi level later. Around the Al vacancy (3−), its 2 nearest Sb (at first 2.67 Å away) move about 0.25 Å inwards, and its 2 nearest Bi (at first 2.74 Å away) move about 0.4 Å inwards.", "A hole or an electron in a wide orbital that is made of a band's own states is taken to move with that band's edge from r²SCAN to HSE06. The formation energies above include that change, which is 0.37 eV for interstitial Al (3+), 0.19 eV for interstitial Al (2+, spin 1/2), 0.19 eV for the Bi vacancy (2−, spin 1/2), −0.01 eV for the Bi vacancy (4−, spin 1/2), −0.01 eV for interstitial Bi (2−, spin 1/2) and 0.19 eV for Al on Bi (−, spin 1/2)."]}, "run_times": {"this_property": ["Our DFT code, r²SCAN single point, 2 runs (8 atoms): 5 s (36 k-points) and 8 s (147 k-points) on 4 vCPUs (AMD EPYC).", "Our DFT code, r²SCAN single point with band energies, 2 runs (8 atoms, 36 k-points): 6 s (bands at 14 k-points) and 10 s (bands at 49 k-points) on 4 vCPUs (AMD EPYC).", "Our DFT code, HSE06 single point with band energies (8 atoms, 75 k-points, bands at 3 k-points): 60 s on 16 vCPUs (AMD EPYC).", "Our DFT code, r²SCAN single point with band energies (8 atoms, 75 k-points, bands at 4 k-points): 6 s on 4 vCPUs (AMD EPYC).", "Our DFT code, r²SCAN DFPT Γ-point phonons, permittivity and Born charges with their ground state (8 atoms, 5×5×5 k-mesh, 9×9×9 k-mesh for the density and further k-points of its own for the field's response): 75 s on 16 vCPUs (AMD EPYC).", "pydefect, finite-size charge corrections, 122 runs: 2 to 4 s each on 4 vCPUs, summing to 5.0 min.", "Its runs, timed or not, include those on the perfect crystal, and any on an element, but not those behind its hull of competing phases."]}}